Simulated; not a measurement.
{"formula": "CsK2Fe3(P2O7)2Cl", "space_group": "P-1", "property": "magnetic ground state among collinear orders", "method": {"name": "r²SCAN+U (U = 2.5 eV on Fe)", "program": "dft", "known_error": "On oxides and halides with a U in our tests, it told rightly whether a magnet has a net moment or is an antiferromagnet in 158 of 184, missed measured ordered moments by 0.3 μB on average, and gave an order to 10 of 11 that really have none. Its competing phases and elements may have used one too. Put on one zero, their energies agreed within 0.13 meV per atom in nine of ten, but about one magnetic run in fifty ended in another state."}, "notes": ["The moments are spins alone, and a site's is that within a sphere whose radius is about 0.4 of its atom's shortest bond.", "A label such as Fe1 counts that element's sites, in the structure's order.", "In our tests on oxides, the gap in r²SCAN with a U missed measured ones by 0.5 eV on average, and was about as often too wide as too narrow."], "caution": "Some of these results are doubtful; see the notes after them.", "values": {"magnetic_order": "antiferromagnetic", "kind_of_order_is_decided_in_this_method": true, "net_moment_μB_per_formula_unit": 0.0, "site_moments_μB": {"Fe1": [3.47, -3.47], "Fe2": [3.4, -3.4], "O2": [0.04, -0.04]}, "list_of_orders": [{"order": "the ground state's order (spins opposed in none of the Fe2–Fe2 pairs at 3.39 Å, all at 4.00 Å, all of the Fe1–Fe1 pairs at 5.33 Å, all of the Fe1–Fe2 pairs at 5.79 Å and all at 5.88 Å)", "energy_meV_per_magnetic_atom": -7.0}, {"order": "spins opposed in none of the Fe2–Fe2 pairs at 3.39 Å, all at 4.00 Å, all of the Fe1–Fe1 pairs at 5.33 Å, all of the Fe1–Fe2 pairs at 5.79 Å and none at 5.88 Å", "energy_meV_per_magnetic_atom": -6.9}, {"order": "spins opposed in none of the Fe2–Fe2 pairs at 3.39 Å, all at 4.00 Å, all of the Fe1–Fe1 pairs at 5.33 Å, none of the Fe1–Fe2 pairs at 5.79 Å and all at 5.88 Å", "energy_meV_per_magnetic_atom": -6.8}, {"order": "parallel spins", "energy_meV_per_magnetic_atom": 0}]}, "structure": {"cell": {"a": 5.331, "b": 7.61, "c": 9.647, "alpha": 79.94, "beta": 76.11, "gamma": 89.6}, "sites": [["Cs", "1a", 0, 0, 0], ["K", "2i", 0.1472, 0.5907, 0.6699], ["Fe", "1e", 0.5, 0.5, 0], ["Fe", "2i", 0.1714, 0.1093, 0.588], ["P", "2i", 0.3671, 0.7107, 0.2988], ["P", "2i", 0.4152, 0.0936, 0.2513], ["O", "2i", 0.0844, 0.6986, 0.3836], ["O", "2i", 0.1713, 0.0866, 0.3763], ["O", "2i", 0.3397, 0.9089, 0.6925], ["O", "2i", 0.4067, 0.9054, 0.1931], ["O", "2i", 0.4192, 0.2315, 0.1203], ["O", "2i", 0.425, 0.5752, 0.2], ["O", "2i", 0.4513, 0.2916, 0.6017], ["Cl", "1c", 0, 0.5, 0]], "relaxed_in": "r²SCAN+U (U = 2.5 eV on Fe)", "starting_structure": "a measured one from the Crystallography Open Database"}, "ground_state": {"method": "r²SCAN+U", "program": "dft", "energy_above_hull_meV_per_atom": 0}, "notes_on_the_results": {"notes": ["By their coarse meshes of k-points, the list's energies can be several meV off.", "Spins are parallel out to 3.39 Å, and opposed in all of the Fe2–Fe2 pairs at 4.00 Å and in all of the Fe1–Fe1 pairs at 5.33 Å. The spins form alternating (1 0 −1) layers, 4.1 Å apart. The pairs that Cl bridges at over 140° are Fe–Cl–Fe at 5.33 Å (180°), all opposed.", "This is the lowest state found from 18 collinear starts. The list's distances and energies, per Fe, are from rougher runs with fewer k-points, on the structure relaxed from parallel spins. With the full k-points, and relaxed only where that promised a gain, this state lies 7.0 meV per Fe below parallel spins. Relaxing this order promised next to no gain, so its structure is the one to which the parallel start relaxed. The list leaves out further states, from −6.6 up.", "The electrons with a U may settle in several states, and this is the lowest that a search found in this cell."]}}